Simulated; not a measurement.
{"material": "amorphous HfSrO₃ on InGaP₂", "family": "amorphous insulators on silicon, germanium and other cubic channels", "design": {"channel": "InGaP2", "host": "Hf", "guest": "Sr", "share": 0.5, "nitrogen": 0}, "what": "one periodic stack of amorphous HfSrO₃ and InGaP₂(001), with two interfaces", "formula": "Ga24Hf25In24Sr25O87P40", "method": "A stack is periodic, with two abrupt interfaces on InGaP₂(001), and has no native oxide, interlayer, hydrogen or fixed charge. Both of the channel's faces end in Ga and In. The insulator has just enough extra anions to take the electrons of the faces' cut bonds. The channel is an unstrained, ordered cell of eight atoms, and not a random alloy. The insulator was melted and quenched between the faces by the learned potential PET-MAD, with every mass set to 25 u, under restraints that keep the channel whole, its back bonds free of anions, the anions apart and the film unpolarised. Then r²SCAN relaxed it for up to about eight steps at one k-point, with the channel's inner planes held, and lined up the two sides by the potentials at their atoms. The insulator's edges are medians over 6 cells of the glass alone, which PET-MAD quenched and r²SCAN relaxed. They are from PBE0 with 1/ε∞ of exact exchange, in one snapshot of PET-MAD's zero-point and 300 K vibrations. The channel's edges are HSE06's at r²SCAN's lattice, with the valence edge raised as spin–orbit coupling raises r²SCAN's. The code is our DFT code, but for the channel's lattice and spin–orbit shift and the glass's ε∞, which are VASP's.", "check_against_measurements": {"summary": "This method failed its check, against internal photoemission from one group on 12 channels and photoemission from seven groups on silicon. Between channels, a change in the insulator's conduction edge over the channel's valence edge was 0.68 eV off (root mean square), where 0.5 was allowed and predicting no change gives 0.70. A change of insulator was 0.69 eV off for electrons, against 0.64, and 0.87 for holes, against 0.92. Without silica, both were about twice as far off as predicting no change. Against internal photoemission, the conduction edges of insulators other than silica lay 0.5 eV too low on silicon, on average, and 0.5 eV too high on germanium. Barriers for holes were 0.7 eV too high on average, and Al₂O₃'s and HfO₂'s on silicon 0.9 to 2.3 eV too high. Nine of the alloy channels weren't compared, SiGe among them. The channel's gap, which the barrier for electrons subtracts, is unchecked, as are the density, the permittivity and the bonds.", "properties": {}}, "caveats": ["The potential feels no long-range field, and it sets where the ions near the interface end up, and so the interface's dipole. Melting eight pairs again in r²SCAN moved their mean barriers by up to 0.7 eV, and the standard errors leave that out.", "A stack has a gap if r²SCAN gives it over 0.3 eV at its one k-point. The others are averaged in, and the mean is unsound if they are the majority.", "By our own rule, a cell is partly crystallised if its cations' strongest Bragg peak is over half a perfect crystal's. Glassy ones have 0.15 to 0.4 of it, and some lie between.", "The hybrid's gaps of these glasses can miss those of real films by about 2 eV either way. Silica's is 9.9 eV against a measured 8.9 (Afanas'ev and Stesmans, 2000)."], "this_stack": {"electron_barrier_ev": 1.656, "hole_barrier_ev": 2.244, "r2scan_gap_at_one_k_point_ev": 2.129}, "mean_of_all_stacks": {"electron_barrier_ev": 1.654, "hole_barrier_ev": 2.245, "percent_with_a_gap": 100.0}, "partly_crystallised": false, "strongest_bragg_peak_of_the_cations": 0.205, "mean_atom_of_the_channel_faces": {"bonds_to_insulator_anions": 2.188, "bonds_to_insulator_cations": 0.125, "bonds_along_the_face": 0.0, "share_with_under_four_bonds": 0.0}, "largest_force_left_ev_angstrom": 0.106, "quench_ps": 13.8, "structure_from_learned_potential": {"lattice_angstrom": [[11.355, 0.0, 0.0], [0.0, 11.355, 0.0], [0.0, 0.0, 34.071]], "sites_fractional": [["Ga", 0.9885, 0.9779, 0.4056], ["In", 0.284, 0.2839, 0.4211], ["Ga", 0.004, 0.5149, 0.4132], ["In", 0.2362, 0.7463, 0.4216], ["Ga", 0.4689, 0.9965, 0.409], ["In", 0.6935, 0.2194, 0.4155], ["Ga", 0.4916, 0.5269, 0.4132], ["In", 0.7321, 0.7598, 0.4221], ["P", 0.1119, 0.3676, 0.3789], ["P", 0.3764, 0.1415, 0.3717], ["P", 0.1162, 0.8594, 0.3709], ["P", 0.3721, 0.6374, 0.3729], ["P", 0.6003, 0.3782, 0.3762], ["P", 0.8702, 0.1281, 0.376], ["P", 0.6001, 0.8696, 0.3743], ["P", 0.8735, 0.6334, 0.3769], ["Ga", 0.9958, 0.2465, 0.3342], ["In", 0.2472, 0.999, 0.3334], ["Ga", 0.9931, 0.7428, 0.3323], ["In", 0.2441, 0.4957, 0.3341], ["Ga", 0.4988, 0.2514, 0.331], ["In", 0.7426, 0.9936, 0.3337], ["Ga", 0.4958, 0.7479, 0.3316], ["In", 0.7492, 0.4985, 0.335], ["P", 0.1144, 0.125, 0.2916], ["P", 0.3856, 0.375, 0.2916], ["P", 0.1144, 0.625, 0.2916], ["P", 0.3856, 0.875, 0.2916], ["P", 0.6144, 0.125, 0.2916], ["P", 0.8856, 0.375, 0.2916], ["P", 0.6144, 0.625, 0.2916], ["P", 0.8856, 0.875, 0.2916], ["Ga", 0.0, 0.0, 0.2499], ["In", 0.25, 0.25, 0.2499], ["Ga", 0.0, 0.5, 0.2499], ["In", 0.25, 0.75, 0.2499], ["Ga", 0.5, 0.0, 0.2499], ["In", 0.75, 0.25, 0.2499], ["Ga", 0.5, 0.5, 0.2499], ["In", 0.75, 0.75, 0.2499], ["P", 0.1144, 0.375, 0.2083], ["P", 0.3856, 0.125, 0.2083], ["P", 0.1144, 0.875, 0.2083], ["P", 0.3856, 0.625, 0.2083], ["P", 0.6144, 0.375, 0.2083], ["P", 0.8856, 0.125, 0.2083], ["P", 0.6144, 0.875, 0.2083], ["P", 0.8856, 0.625, 0.2083], ["Ga", 0.0, 0.25, 0.1666], ["In", 0.25, 0.0, 0.1666], ["Ga", 0.0, 0.75, 0.1666], ["In", 0.25, 0.5, 0.1666], ["Ga", 0.5, 0.25, 0.1666], ["In", 0.75, 0.0, 0.1666], ["Ga", 0.5, 0.75, 0.1666], ["In", 0.75, 0.5, 0.1666], ["P", 0.1144, 0.125, 0.125], ["P", 0.3856, 0.375, 0.125], ["P", 0.1144, 0.625, 0.125], ["P", 0.3856, 0.875, 0.125], ["P", 0.6144, 0.125, 0.125], ["P", 0.8856, 0.375, 0.125], ["P", 0.6144, 0.625, 0.125], ["P", 0.8856, 0.875, 0.125], ["Ga", 0.9993, 0.0044, 0.0819], ["In", 0.2528, 0.2467, 0.0824], ["Ga", 0.0048, 0.496, 0.0838], ["In", 0.2519, 0.7474, 0.0817], ["Ga", 0.5052, 0.9936, 0.0819], ["In", 0.7585, 0.2438, 0.08], ["Ga", 0.5053, 0.4984, 0.0845], ["In", 0.749, 0.7511, 0.0835], ["P", 0.1185, 0.3746, 0.0376], ["P", 0.3928, 0.1198, 0.0404], ["P", 0.1245, 0.8864, 0.0408], ["P", 0.3878, 0.6131, 0.0411], ["P", 0.6281, 0.3871, 0.0429], ["P", 0.8887, 0.1146, 0.0345], ["P", 0.6205, 0.8702, 0.0376], ["P", 0.8924, 0.6256, 0.0444], ["Ga", 0.0256, 0.2259, 0.9937], ["In", 0.2449, 0.0208, 0.9952], ["Ga", 0.9949, 0.7649, 0.0059], ["In", 0.2992, 0.4535, 0.9987], ["Ga", 0.5105, 0.2598, 0.0057], ["In", 0.7706, 0.9636, 0.9882], ["Ga", 0.5162, 0.7221, 1.0], ["In", 0.7484, 0.5267, 0.9979], ["Sr", 0.503, 0.5845, 0.9116], ["O", 0.4019, 0.3272, 0.9728], ["O", 0.9411, 0.1195, 0.5836], ["Sr", 0.2286, 0.7914, 0.8389], ["O", 0.0917, 0.0667, 0.4348], ["O", 0.8982, 0.8697, 0.4323], ["O", 0.0491, 0.5511, 0.9036], ["Hf", 0.9017, 0.8566, 0.4933], ["O", 0.587, 0.501, 0.8521], ["Sr", 0.8198, 0.6954, 0.7196], ["O", 0.561, 0.3646, 0.7646], ["Sr", 0.9117, 0.7166, 0.9081], ["Hf", 0.2648, 0.5242, 0.4874], ["O", 0.1907, 0.0869, 0.5859], ["O", 0.3897, 0.5051, 0.6182], ["O", 0.7331, 0.2306, 0.4748], ["Hf", 0.1524, 0.2019, 0.6305], ["O", 0.132, 0.6174, 0.528], ["O", 0.6111, 0.6176, 0.9737], ["Sr", 0.0905, 0.849, 0.6496], ["O", 0.7071, 0.8622, 0.4762], ["Hf", 0.6375, 0.6183, 0.6502], ["Hf", 0.9905, 0.533, 0.501], ["O", 0.8646, 0.0371, 0.4973], ["O", 0.8626, 0.8808, 0.8608], ["O", 0.6805, 0.7561, 0.809], ["Sr", 0.4931, 0.8009, 0.7767], ["O", 0.6366, 0.5194, 0.6012], ["Hf", 0.7336, 0.214, 0.835], ["Sr", 0.7484, 0.0325, 0.5889], ["O", 0.9805, 0.9318, 0.7325], ["O", 0.3057, 0.9324, 0.5181], ["O", 0.3697, 0.4175, 0.873], ["O", 0.883, 0.4732, 0.5413], ["O", 0.1319, 0.623, 0.6552], ["O", 0.1327, 0.4051, 0.4951], ["Hf", 0.2203, 0.0243, 0.4737], ["Sr", 0.8703, 0.0095, 0.7896], ["Hf", 0.2059, 0.4975, 0.8779], ["Sr", 0.5001, 0.799, 0.4978], ["Hf", 0.2212, 0.7666, 0.937], ["O", 0.6259, 0.2034, 0.9747], ["O", 0.2069, 0.1284, 0.7394], ["O", 0.8979, 0.8777, 0.5536], ["O", 0.8393, 0.5925, 0.8568], ["Hf", 0.5542, 0.5238, 0.7347], ["O", 0.315, 0.2004, 0.6491], ["Hf", 0.7185, 0.5583, 0.8204], ["Hf", 0.046, 0.0119, 0.5565], ["O", 0.1485, 0.5006, 0.7406], ["Hf", 0.4624, 0.4044, 0.8223], ["O", 0.9883, 0.3309, 0.9543], ["O", 0.9582, 0.1914, 0.7523], ["O", 0.5881, 0.0728, 0.4377], ["O", 0.1072, 0.1129, 0.513], ["O", 0.7068, 0.2581, 0.8901], ["Hf", 0.07, 0.4964, 0.6903], ["Sr", 0.353, 0.033, 0.7001], ["Hf", 0.0426, 0.498, 0.9586], ["O", 0.2194, 0.4637, 0.9432], ["O", 0.1077, 0.3328, 0.6743], ["O", 0.3813, 0.5219, 0.7185], ["O", 0.3693, 0.4455, 0.4439], ["Sr", 0.7004, 0.486, 0.4895], ["O", 0.2994, 0.1805, 0.4706], ["Sr", 0.2419, 0.2602, 0.5373], ["O", 0.7159, 0.1564, 0.7733], ["Hf", 0.6913, 0.0469, 0.4875], ["O", 0.0635, 0.0754, 0.6617], ["O", 0.9134, 0.449, 0.4545], ["O", 0.4667, 0.5705, 0.7896], ["Sr", 0.3484, 0.937, 0.5932], ["O", 0.2828, 0.1239, 0.8468], ["Hf", 0.2099, 0.7827, 0.5297], ["O", 0.2971, 0.9347, 0.9425], ["O", 0.4661, 0.0326, 0.7804], ["Sr", 0.9647, 0.2177, 0.471], ["Sr", 0.2872, 0.2386, 0.9143], ["Hf", 0.4416, 0.066, 0.8417], ["O", 0.2951, 0.7407, 0.7693], ["O", 0.604, 0.6122, 0.4407], ["O", 0.3437, 0.9274, 0.4367], ["O", 0.8826, 0.6774, 0.4973], ["O", 0.5779, 0.6883, 0.7073], ["O", 0.8939, 0.1518, 0.8423], ["Sr", 0.195, 0.5233, 0.5921], ["Sr", 0.9766, 0.0245, 0.9008], ["O", 0.1342, 0.1356, 0.9654], ["Sr", 0.9038, 0.3936, 0.8832], ["O", 0.0842, 0.879, 0.496], ["O", 0.1041, 0.6781, 0.9734], ["O", 0.1082, 0.834, 0.9006], ["O", 0.9066, 0.5121, 0.7027], ["Hf", 0.5494, 0.1842, 0.7626], ["O", 0.8057, 0.0605, 0.9362], ["O", 0.4945, 0.1914, 0.7086], ["O", 0.5968, 0.6347, 0.532], ["O", 0.3173, 0.379, 0.7884], ["O", 0.6978, 0.2186, 0.6117], ["O", 0.1371, 0.8576, 0.578], ["O", 0.1162, 0.3301, 0.5916], ["O", 0.1252, 0.3465, 0.8677], ["O", 0.1168, 0.596, 0.4436], ["O", 0.7806, 0.3785, 0.8173], ["Hf", 0.4779, 0.5948, 0.5756], ["O", 0.3567, 0.4856, 0.5345], ["O", 0.5263, 0.2312, 0.8249], ["O", 0.6533, 0.0316, 0.846], ["O", 0.2909, 0.6681, 0.8961], ["O", 0.5211, 0.7165, 0.6197], ["O", 0.8693, 0.5407, 0.9525], ["O", 0.7217, 0.5551, 0.7605], ["O", 0.6008, 0.9613, 0.9502], ["Hf", 0.6472, 0.1292, 0.9255], ["Sr", 0.8697, 0.3199, 0.5943], ["Sr", 0.8109, 0.3548, 0.7441], ["Hf", 0.2843, 0.5665, 0.7723], ["Hf", 0.0498, 0.0871, 0.7197], ["Sr", 0.1535, 0.2429, 0.8066], ["O", 0.8979, 0.8393, 0.971], ["O", 0.4213, 0.7569, 0.9557], ["Hf", 0.4726, 0.8977, 0.9193], ["Sr", 0.7882, 0.6717, 0.5679], ["O", 0.204, 0.5805, 0.8258], ["O", 0.3025, 0.7015, 0.4781], ["Sr", 0.3539, 0.6753, 0.6683], ["O", 0.2919, 0.8783, 0.6581], ["O", 0.6249, 0.4636, 0.6842], ["O", 0.6006, 0.7842, 0.8962], ["O", 0.4767, 0.0876, 0.9018], ["O", 0.4238, 0.8935, 0.8565], ["Hf", 0.6946, 0.8618, 0.855], ["O", 0.7865, 0.6987, 0.6459], ["Sr", 0.3009, 0.3207, 0.7136], ["O", 0.6079, 0.0124, 0.5346], ["O", 0.354, 0.7267, 0.5608], ["Sr", 0.5365, 0.3185, 0.6394]]}, "structure_after_r2scan": {"lattice_angstrom": [[11.355, 0.0, 0.0], [0.0, 11.355, 0.0], [0.0, 0.0, 34.071]], "sites_fractional": [["Ga", 0.9938, 0.9814, 0.4072], ["In", 0.2882, 0.2826, 0.4213], ["Ga", 0.0097, 0.5135, 0.4144], ["In", 0.2405, 0.746, 0.4218], ["Ga", 0.4728, 0.9963, 0.41], ["In", 0.6975, 0.2149, 0.4166], ["Ga", 0.4977, 0.5251, 0.4141], ["In", 0.7459, 0.7659, 0.4239], ["P", 0.1154, 0.3668, 0.3793], ["P", 0.3806, 0.141, 0.3721], ["P", 0.1184, 0.8607, 0.3718], ["P", 0.3768, 0.6368, 0.3737], ["P", 0.6051, 0.3762, 0.377], ["P", 0.8734, 0.128, 0.3767], ["P", 0.6044, 0.8678, 0.3758], ["P", 0.8787, 0.6338, 0.3781], ["Ga", 0.9974, 0.2479, 0.3344], ["In", 0.249, 0.0002, 0.3337], ["Ga", 0.9953, 0.7447, 0.3325], ["In", 0.2462, 0.4968, 0.3346], ["Ga", 0.501, 0.2529, 0.3312], ["In", 0.744, 0.9948, 0.3341], ["Ga", 0.498, 0.7487, 0.3319], ["In", 0.7513, 0.5003, 0.3355], ["P", 0.1144, 0.125, 0.2916], ["P", 0.3856, 0.375, 0.2916], ["P", 0.1144, 0.625, 0.2916], ["P", 0.3856, 0.875, 0.2916], ["P", 0.6144, 0.125, 0.2916], ["P", 0.8856, 0.375, 0.2916], ["P", 0.6144, 0.625, 0.2916], ["P", 0.8856, 0.875, 0.2916], ["Ga", 0.0, 0.0, 0.2499], ["In", 0.25, 0.25, 0.2499], ["Ga", 0.0, 0.5, 0.2499], ["In", 0.25, 0.75, 0.2499], ["Ga", 0.5, 0.0, 0.2499], ["In", 0.75, 0.25, 0.2499], ["Ga", 0.5, 0.5, 0.2499], ["In", 0.75, 0.75, 0.2499], ["P", 0.1144, 0.375, 0.2083], ["P", 0.3856, 0.125, 0.2083], ["P", 0.1144, 0.875, 0.2083], ["P", 0.3856, 0.625, 0.2083], ["P", 0.6144, 0.375, 0.2083], ["P", 0.8856, 0.125, 0.2083], ["P", 0.6144, 0.875, 0.2083], ["P", 0.8856, 0.625, 0.2083], ["Ga", 0.0, 0.25, 0.1666], ["In", 0.25, 0.0, 0.1666], ["Ga", 0.0, 0.75, 0.1666], ["In", 0.25, 0.5, 0.1666], ["Ga", 0.5, 0.25, 0.1666], ["In", 0.75, 0.0, 0.1666], ["Ga", 0.5, 0.75, 0.1666], ["In", 0.75, 0.5, 0.1666], ["P", 0.1144, 0.125, 0.125], ["P", 0.3856, 0.375, 0.125], ["P", 0.1144, 0.625, 0.125], ["P", 0.3856, 0.875, 0.125], ["P", 0.6144, 0.125, 0.125], ["P", 0.8856, 0.375, 0.125], ["P", 0.6144, 0.625, 0.125], ["P", 0.8856, 0.875, 0.125], ["Ga", 0.9968, 0.0063, 0.0822], ["In", 0.2531, 0.2461, 0.0829], ["Ga", 0.0041, 0.496, 0.0842], ["In", 0.25, 0.749, 0.0823], ["Ga", 0.5039, 0.9942, 0.0824], ["In", 0.7563, 0.2451, 0.0803], ["Ga", 0.5029, 0.5005, 0.0848], ["In", 0.748, 0.7516, 0.0837], ["P", 0.1171, 0.3737, 0.0396], ["P", 0.3916, 0.1201, 0.0409], ["P", 0.1218, 0.888, 0.042], ["P", 0.3838, 0.6144, 0.042], ["P", 0.6261, 0.3901, 0.0438], ["P", 0.8847, 0.1161, 0.0351], ["P", 0.617, 0.8706, 0.0389], ["P", 0.8902, 0.624, 0.0452], ["Ga", 0.0216, 0.2312, 0.9954], ["In", 0.239, 0.0248, 0.9964], ["Ga", 0.9902, 0.7671, 0.0077], ["In", 0.2931, 0.4554, 0.9998], ["Ga", 0.5069, 0.2633, 0.007], ["In", 0.7629, 0.966, 0.9895], ["Ga", 0.5117, 0.7249, 0.0013], ["In", 0.7441, 0.5284, 0.9979], ["Sr", 0.4945, 0.5904, 0.9137], ["O", 0.3961, 0.3286, 0.9746], ["O", 0.9831, 0.1103, 0.5948], ["Sr", 0.22, 0.7933, 0.8409], ["O", 0.0955, 0.0688, 0.4373], ["O", 0.906, 0.8741, 0.4354], ["O", 0.0436, 0.557, 0.9046], ["Hf", 0.9138, 0.8616, 0.4967], ["O", 0.58, 0.5101, 0.8554], ["Sr", 0.8181, 0.6902, 0.72], ["O", 0.546, 0.3606, 0.7631], ["Sr", 0.9054, 0.724, 0.9098], ["Hf", 0.2713, 0.5205, 0.4873], ["O", 0.2262, 0.0849, 0.5864], ["O", 0.3964, 0.5056, 0.6184], ["O", 0.7367, 0.2325, 0.4758], ["Hf", 0.171, 0.1944, 0.6298], ["O", 0.1442, 0.616, 0.5285], ["O", 0.606, 0.6206, 0.9751], ["Sr", 0.1074, 0.8522, 0.6528], ["O", 0.715, 0.8625, 0.4791], ["Hf", 0.6394, 0.6131, 0.6511], ["Hf", 1.0, 0.5357, 0.5021], ["O", 0.8675, 0.0412, 0.5001], ["O", 0.8601, 0.8879, 0.862], ["O", 0.6714, 0.7583, 0.8127], ["Sr", 0.4839, 0.805, 0.781], ["O", 0.6406, 0.5093, 0.603], ["Hf", 0.7264, 0.2162, 0.839], ["Sr", 0.7757, 0.0354, 0.5894], ["O", 0.9868, 0.9776, 0.73], ["O", 0.3155, 0.9323, 0.5183], ["O", 0.3653, 0.4224, 0.8751], ["O", 0.8987, 0.4721, 0.5436], ["O", 0.1336, 0.5956, 0.6573], ["O", 0.1407, 0.4021, 0.4958], ["Hf", 0.2285, 0.0231, 0.4743], ["Sr", 0.8873, 0.0329, 0.7887], ["Hf", 0.2006, 0.5015, 0.8793], ["Sr", 0.5164, 0.7704, 0.4937], ["Hf", 0.2155, 0.7719, 0.939], ["O", 0.6267, 0.2096, 0.9774], ["O", 0.2117, 0.1515, 0.742], ["O", 0.9205, 0.8857, 0.5565], ["O", 0.8354, 0.5973, 0.8585], ["Hf", 0.5547, 0.5267, 0.7369], ["O", 0.3263, 0.2232, 0.6516], ["Hf", 0.7112, 0.5674, 0.8236], ["Hf", 0.0756, 0.0077, 0.5606], ["O", 0.1552, 0.483, 0.7401], ["Hf", 0.4606, 0.4072, 0.8251], ["O", 0.9823, 0.3366, 0.9566], ["O", 0.9712, 0.2183, 0.7589], ["O", 0.591, 0.0712, 0.4397], ["O", 0.1179, 0.1122, 0.5159], ["O", 0.6975, 0.2643, 0.8935], ["Hf", 0.0678, 0.4715, 0.692], ["Sr", 0.3403, 0.0352, 0.6987], ["Hf", 0.0371, 0.5044, 0.9592], ["O", 0.213, 0.4662, 0.9445], ["O", 0.071, 0.2949, 0.6767], ["O", 0.3821, 0.5292, 0.7211], ["O", 0.3747, 0.4425, 0.444], ["Sr", 0.7101, 0.4713, 0.4886], ["O", 0.307, 0.1793, 0.4709], ["Sr", 0.2602, 0.259, 0.5375], ["O", 0.7179, 0.1595, 0.7762], ["Hf", 0.695, 0.0474, 0.4899], ["O", 0.1299, 0.0584, 0.6665], ["O", 0.9188, 0.4507, 0.4564], ["O", 0.4642, 0.5729, 0.7915], ["Sr", 0.3788, 0.9185, 0.5932], ["O", 0.2751, 0.1276, 0.8485], ["Hf", 0.2251, 0.7807, 0.5291], ["O", 0.2904, 0.9395, 0.9442], ["O", 0.4651, 0.0313, 0.7842], ["Sr", 0.9737, 0.2187, 0.4741], ["Sr", 0.2778, 0.2423, 0.9159], ["Hf", 0.4336, 0.07, 0.8444], ["O", 0.2871, 0.7413, 0.7719], ["O", 0.6055, 0.611, 0.4435], ["O", 0.3445, 0.9265, 0.4362], ["O", 0.8955, 0.6823, 0.5006], ["O", 0.583, 0.6853, 0.7068], ["O", 0.8891, 0.1629, 0.8467], ["Sr", 0.2017, 0.5221, 0.5925], ["Sr", 0.9731, 0.0329, 0.9029], ["O", 0.1277, 0.1392, 0.9669], ["Sr", 0.8968, 0.3966, 0.8852], ["O", 0.0962, 0.8776, 0.4969], ["O", 0.0993, 0.6813, 0.975], ["O", 0.1024, 0.839, 0.9029], ["O", 0.9115, 0.5087, 0.7073], ["Hf", 0.5507, 0.1783, 0.7648], ["O", 0.7957, 0.0576, 0.9366], ["O", 0.5032, 0.1733, 0.7102], ["O", 0.6122, 0.6198, 0.5326], ["O", 0.3152, 0.3867, 0.7923], ["O", 0.7269, 0.2189, 0.614], ["O", 0.1599, 0.8512, 0.5798], ["O", 0.1302, 0.3288, 0.5932], ["O", 0.1198, 0.3506, 0.8707], ["O", 0.1219, 0.5947, 0.4451], ["O", 0.765, 0.3832, 0.8207], ["Hf", 0.4875, 0.5861, 0.5753], ["O", 0.3666, 0.481, 0.5341], ["O", 0.5219, 0.2339, 0.8266], ["O", 0.6464, 0.0396, 0.8501], ["O", 0.284, 0.6722, 0.8981], ["O", 0.5298, 0.713, 0.6184], ["O", 0.8634, 0.5441, 0.9524], ["O", 0.7188, 0.5579, 0.7634], ["O", 0.5865, 0.9705, 0.9556], ["Hf", 0.6393, 0.1331, 0.9281], ["Sr", 0.9004, 0.3188, 0.5992], ["Sr", 0.8097, 0.3576, 0.7497], ["Hf", 0.2815, 0.5662, 0.774], ["Hf", 0.059, 0.1318, 0.7172], ["Sr", 0.1478, 0.2557, 0.8077], ["O", 0.891, 0.8406, 0.9736], ["O", 0.4149, 0.7618, 0.9577], ["Hf", 0.4667, 0.9043, 0.9219], ["Sr", 0.796, 0.6584, 0.5694], ["O", 0.1958, 0.5823, 0.8269], ["O", 0.311, 0.6976, 0.4776], ["Sr", 0.3593, 0.6658, 0.6683], ["O", 0.3102, 0.8665, 0.658], ["O", 0.6228, 0.461, 0.6864], ["O", 0.602, 0.7974, 0.8995], ["O", 0.4691, 0.0938, 0.9041], ["O", 0.4162, 0.8972, 0.859], ["Hf", 0.6924, 0.8708, 0.8567], ["O", 0.7911, 0.6876, 0.6472], ["Sr", 0.3286, 0.323, 0.7176], ["O", 0.6213, 0.0239, 0.5392], ["O", 0.3722, 0.7219, 0.5579], ["Sr", 0.5563, 0.3127, 0.6393]]}, "definitions": "The barrier for holes is the channel's valence edge less the insulator's, and that for electrons is the insulator's conduction edge less the channel's. By our own rule, the glass's valence edge passes over one filled level for every 20 anions, which in oxides usually puts it 0.2 to 0.7 eV under the highest, and with nitrogen can put it further. Its conduction edge passes over up to as many empty levels that are spread over fewer than ten atoms.", "run_times": ["r²SCAN and HSE06 on the channel's crystal in our DFT code (8 atoms): 85 s on 16 vCPUs (Intel Xeon).", "melt, quench and vibrations of the glass with PET-MAD, 6 runs (100 atoms): 870 to 2,480 s each on 4 vCPUs (AMD EPYC, Intel Xeon).", "r²SCAN relaxation of the glass in our DFT code, 6 runs (100 atoms): 321 to 1,198 s each on 16 vCPUs (AMD EPYC, Intel Xeon).", "levels of the glass in our DFT code, once with HSE06 and twice with dielectric-dependent PBE0, 6 runs (100 atoms): 383 to 1,085 s each on 16 vCPUs (AMD EPYC, Intel Xeon).", "melt and quench of the insulator on the channel with PET-MAD, 10 runs (225 atoms): 670 to 1,785 s each on 16 vCPUs (AMD EPYC, Intel Xeon).", "r²SCAN relaxation of the stack in our DFT code, 10 runs (225 atoms): 335 to 938 s each on 16 vCPUs (AMD EPYC, Intel Xeon)."]}